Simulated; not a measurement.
{"formula": "Sr2Pt4In3", "space_group": "Cmce", "property": "relaxed structure and formation energy", "method": {"name": "r²SCAN", "program": "our DFT code", "known_error": "On alloys and other crystals with few anions or none in our tests, it missed measured formation enthalpies by 0.05 eV per atom and volumes by 1.5% on average. Its competing phases and elements may have used any of our builds. Put on one zero, their energies agreed within 0.13 meV per atom in nine of ten, but about one magnetic run in fifty ended in another state."}, "notes": ["A learned potential took the relaxation's first steps, and DFT finished it. No distortion of lower symmetry was looked for, except any that an order of spins or orbitals brings, so the crystal may be unstable against one.", "The values with spin–orbit coupling rest on a further run, with no atom moved. All the others leave it out. In our tests on six compounds, our DFT code and VASP differed by 0.01 eV per atom on average in the coupling's effect on the formation energy.", "The hull is built from a list of measured and predicted phases of these elements, in the same method. Most of those were relaxed by a learned potential and then loosely by DFT, which in a few left the potential's cell as it was.", "In our tests the cohesive energies of 22 transition metals missed by 0.4 eV per atom on average, and a compound carries its elements' errors in proportion.", "The states at the Fermi level are averaged over about 0.1 eV.", "A label such as Pt1 counts that element's sites, in the structure's order.", "The formation energy is relative to fcc Sr (ferromagnetic in r²SCAN, unlike the real metal; the moments lower that metal by about 8 meV per Sr atom), fcc Pt and tetragonal In.", "Our list of phases has no other structure of this formula, so none was compared."], "structure": {"cell": {"a": 6.081, "b": 16.688, "c": 7.661}, "sites": [["Sr", "8f", 0, 0.1004, 0.4102], ["Pt", "8e", 0.25, 0.4292, 0.25], ["Pt", "8f", 0, 0.1721, 0.019], ["In", "4a", 0, 0, 0], ["In", "8e", 0.25, 0.2639, 0.25]], "relaxed_in": "r²SCAN", "before_relaxation": {"source": "a calculated one from the Alexandria database", "space_group": "Cmce", "cell": {"a": 6.113, "b": 16.786, "c": 7.755}, "sites": [["Sr", "8f", 0, 0.1004, 0.4098], ["Pt", "8e", 0.25, 0.4298, 0.25], ["Pt", "8f", 0, 0.1718, 0.0197], ["In", "4a", 0, 0, 0], ["In", "8e", 0.25, 0.2641, 0.25]]}}, "values": {"formation_energy_eV_per_atom": -0.805, "energy_above_hull_meV_per_atom": 30, "cohesive_energy_eV_per_atom": 4.53, "band_gap_eV": 0.0, "states_at_fermi_level_per_eV_per_atom": 0.38, "unenhanced_sommerfeld_coefficient_mJ_per_K2_per_mol_of_atoms": 0.9, "density_g_per_cm3": 11.11, "volume_Å3_per_atom": 21.6, "magnetic_order": "none", "formation_energy_with_spin_orbit_eV_per_atom": -0.767, "band_gap_with_spin_orbit_eV": 0.0, "states_at_fermi_level_with_spin_orbit_per_eV_per_atom": 0.4, "dimensions_of_bonding": 3, "is_polar": false, "nearest_neighbours_Å": {"Pt–In": 2.72, "Sr–Pt": 3.05}, "neighbours": {"Sr": "7 Pt at 3.05 to 3.46 Å, 7 In at 3.36 to 3.77 Å and 3 Sr (1 at 3.62 and 2 at 3.91 Å) [1 more Pt at 3.89 Å]", "Pt1": "3 In (2 at 2.72 and 1 at 2.76 Å), 4 Pt (2 at 3.04 and 2 at 3.07 Å) and 4 Sr (2 at 3.05 and 2 at 3.46 Å)", "Pt2": "5 In (2 at 2.77, 2 at 2.79 and 1 at 2.88 Å), 2 Pt at 3.07 Å and 3 Sr (1 at 3.23 and 2 at 3.31 Å)", "In1": "6 Pt (4 at 2.72 and 2 at 2.88 Å) and 6 Sr (4 at 3.54 and 2 at 3.56 Å) [icosahedron]", "In2": "5 Pt (1 at 2.76, 2 at 2.77 and 2 at 2.79 Å), 2 In at 3.04 Å and 4 Sr (2 at 3.36 and 2 at 3.77 Å)"}, "lowest_mixture_of_other_formulas": [{"formula": "SrPt2In2", "space_group": "P2_1/m", "share_of_atoms": 0.833, "formation_energy_eV_per_atom": -0.813, "structure_is_from": "Alexandria"}, {"formula": "SrPt2", "space_group": "Fd-3m", "share_of_atoms": 0.167, "formation_energy_eV_per_atom": -0.946, "structure_is_from": "the Materials Project"}], "energy_above_that_mixture_meV_per_atom": 30}, "notes_on_the_results": {"notes": ["The relaxed crystal is itself among the listed phases, one from Alexandria.", "No lower state came from starting with parallel spins."]}, "run_times": {"relaxation_and_ground_state": ["The learned potential PET-MAD, first guess at the structure, which DFT may not use (18 atoms): 14 s on 4 vCPUs (Intel Xeon).", "Our DFT code, r²SCAN single point, 2 runs (18 atoms, spin-polarised): 7 s (96 k-points, light settings) and 12 s (24 k-points) on 16 vCPUs.", "Our DFT code, r²SCAN single point, 3 runs (18 atoms): from 22 s (96 k-points, spin-polarised, light settings) to 73 s (216 k-points) on 4 vCPUs, summing to 2.1 min.", "Our DFT code, r²SCAN relaxation (18 atoms, 120 k-points, 5 steps): 25 s on 16 vCPUs (AMD EPYC).", "Our DFT code, r²SCAN single point with band energies (18 atoms, 120 k-points, bands at 116 k-points): 44 s on 16 vCPUs (Intel Xeon).", "Our DFT code, r²SCAN single point with density of states (18 atoms, 48 k-points, 384-point k-mesh for the density of states): 22 s on 16 vCPUs (AMD EPYC).", "Our DFT code, r²SCAN+SOC single point with density of states (18 atoms, 48 k-points, 384-point k-mesh for the density of states): 77 s on 16 vCPUs (AMD EPYC).", "Together these used 59 vCPU-minutes."]}}